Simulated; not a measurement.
{"formula": "Na2CeScSe4", "space_group": "P2/m", "property": "refractive index and optical absorption", "method": {"name": "r²SCAN+rVV10 by independent particles, moved to HSE06's gap, without excitons, local fields, phonons or spin–orbit coupling", "program": "dft", "known_error": "We have no test on magnets, and in our tests on 54 other crystals with direct gaps over 1.2 eV, it missed the refractive index measured below the gap by 3% on average."}, "notes": ["Spin–orbit coupling, which is left out, splits a partly filled f shell, and may change the gap and this spectrum markedly.", "The onsets share the error of HSE06's gap. We have no test on such magnets, and in our tests on 44 magnetic insulators of 3d metals HSE06 missed the measured gap by 0.7 eV on average.", "Coordinates of k are in the reciprocal axes of the conventional cell.", "The remaining notes are on the crystal's structure and ground state.", "r²SCAN leaves the 4f electron of trivalent Ce at the Fermi level, which can make an insulator a metal. A partly filled 4f shell has several states in r²SCAN, and a calculation can end in one that is up to 0.1 eV per atom above the lowest.", "Beside the open 4f shell of trivalent Ce, Eu or Yb, the gap in r²SCAN+rVV10 usually opens at the 4f levels, and was 4 to 8 times too narrow in our tests on five oxides.", "r²SCAN+rVV10 can choose the wrong magnetic order, or give one to a crystal that really has none."], "caution": "Some of these results are doubtful; see the notes after them.", "values": {"refractive_index_at_long_wavelengths": 2.24, "electronic_permittivity": 5.0, "refractive_index_at_589_nm": 2.34, "refractive_index_at_589_nm_by_polarisation": {"perpendicular to the ab plane": 2.22, "along b": 2.39, "along a": 2.4}, "birefringence_at_long_wavelengths": 0.143, "birefringence_at_589_nm": 0.183, "abbe_number": null, "onset_of_direct_absorption_at_1_per_μm_eV": 2.56, "onset_above_band_gap_eV": 0.15, "onset_of_direct_absorption_at_10_per_μm_eV": 4.74, "direct_absorption_at_589_nm_per_μm": 0, "efficiency_of_an_ideal_solar_cell_0.5_μm_thick_by_direct_absorption_percent": 9.6}, "structure": {"cell": {"a": 7.131, "b": 4.107, "c": 7.246, "beta": 109.02}, "sites": [["Na", "1a", 0, 0, 0], ["Na", "1e", 0.5, 0.5, 0], ["Ce", "1f", 0, 0.5, 0.5], ["Sc", "1g", 0.5, 0, 0.5], ["Se", "2m", 0.2654, 0, 0.7349], ["Se", "2n", 0.2759, 0.5, 0.2748]], "relaxed_in": "r²SCAN+rVV10", "starting_structure": "a calculated one from the Alexandria database"}, "ground_state": {"method": "r²SCAN+rVV10", "program": "dft", "energy_above_hull_meV_per_atom": 31, "magnetic_order": "ferromagnetic", "kind_of_order_is_decided_in_this_method": false}, "notes_on_the_results": {"notes": ["Every transition is moved up by 2.03 eV, which makes the least direct gap 2.45 eV, as in HSE06. The band gap in HSE06 is 2.41 eV, and without a phonon or the flip of a spin nothing is absorbed between the two.", "The transition across r²SCAN+rVV10's least direct gap, at the zone-boundary point k = (0.5, 0.5, −0.5), is weak: its Kane energy 2|p|²/m is 0.02 eV, as a mean over polarisations. The first transition at that point whose mean Kane energy is 1 eV or more lies 2.14 eV higher.", "Some polarisation reaches 1 per μm at 2.47 eV, and each has done so by 4.28 eV. But they don't all reach it at once until 4.68 eV.", "Up to 9 eV, the mean ε₂, smoothed by 0.1 eV, has peaks of 0.45 at 2.9 eV and 9.4 at 5.1 eV.", "The mean index rises by 0.1186 from 656 to 486 nm, for an Abbe number of 11.3, which doesn't count, since the crystal absorbs at or near those wavelengths.", "Sunlight (AM1.5G) offers 7.4 mA/cm² above the band gap of 2.41 eV, of which a film 500 nm thick on a mirror, with no reflection at its front, absorbs 5.0. With only the radiative loss of a perfect absorber with that gap, a film's efficiency would be 9.6%. That is as uncertain as the absorption near the edge.", "The shift exceeds the gap that it corrects, so the strength of the absorption near the edge is uncertain. Where that absorption is strong, the index is uncertain too, even at long wavelengths. In a magnet one shift for all transitions is crude, and those within an ion's own shell, which colour many such crystals, are missing. r²SCAN+rVV10 misplaces the f levels of Ce, so the transitions from or to them are unreliable.", "The remaining notes are on the crystal's structure and ground state.", "The magnetic order is undecided, since the lowest states are too close to rank with confidence.", "The gap depends on the order: in r²SCAN+rVV10 and on the same k-points, another state, with opposed spins and no net moment, has a gap that is 0.07 eV wider."]}, "run_times": {"this_property": ["HSE06 single point with band energies (8 atoms, 45 k-points, bands at 8 k-points, spin-polarised): 4.5 min on 16 vCPUs (Intel Xeon).", "r²SCAN+rVV10 single point with independent-particle optics, 2 runs (8 atoms, 210 k-points, spin-polarised): 76 s (1 k-point for the optics, 28 empty bands) and 7.5 min (55 empty bands, k·p interpolation between the k-points) on 16 vCPUs (Intel Xeon).", "Together these used 3.6 vCPU-hours."]}}